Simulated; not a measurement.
{"formula": "U2ClF6", "space_group": "C2/m", "property": "orbital make-up of the electronic states", "method": {"name": "r²SCAN+U (U = 1 eV on uranium), with Löwdin's projections of the states", "program": "dft", "known_error": "We haven't tested it with a U on an f shell, and without a U another choice of orbitals often changes a share by 10 to 60% of itself, and typically moves a centre by 0.1 eV, or by 0.3 for an early metal's d and 0.7 for a metal's p."}, "notes": ["The DFT code projects the states on free atoms' orbitals, made orthogonal by Löwdin's method, and our own script averages over energy, so counts and shares are approximate.", "A shell's centre is the mean energy of the middle 80% of its filled states, over all its element's atoms, and its marks are the means around their 10% and 90% points. Its count includes its share of the bonds, so a formally empty shell has one too.", "What a shell has below the lowest energy that is counted, as in the 2s bands of N, O and F, is left out, so its count can be short.", "Energies are from the valence-band top, and states are counted down to −12 eV. A shell may have gaps between its marks, so its centre is a mean and needn't be a level. Weight in a distant band can pull a mark far out, and the centre too.", "The U lowers the filled states of the shell that it acts on and raises the empty ones, so these figures depend on its size.", "In reality the 5f states of U are much changed by spin–orbit coupling and by correlation, which are left out, so their figures are only a rough guide.", "The shares of the highest filled and the lowest empty state are means over any states that are degenerate with them. Those within 0.3 eV can differ, since a flatter band nearby can outweigh that state.", "The rest of the states lies in shells that aren't named, such as most elements' outer s, or in no orbital, as between the atoms. Most metals' empty p shells aren't projected on, so their neighbours' counts and shares take in part of that weight.", "The d shell of U is wide enough to take in part of the neighbours' states, so its weight in the filled states can be too high.", "The remaining notes are on the crystal's structure and ground state.", "The ground state's moments on uranium are the spins alone, without the orbital moments that spin–orbit coupling brings. The real moments on uranium, and their order, may be quite different, or they may vanish.", "In our tests on UO₂, CeO₂ and CeF₃, the gap in r²SCAN+U was about 1 to 3 eV too narrow (against the measured gaps in Chen and Kaltsoyannis, J. Phys. Chem. C 126, 11426, 2022; Lukens et al., Chemical Science, 2023; and Itoh et al., Journal of Luminescence, 2009).", "r²SCAN+U can choose the wrong magnetic order, or give one to a crystal that really has none."], "caution": "The crystal's structure or ground state is in some doubt; see the notes after the results.", "structure": {"cell": {"a": 8.323, "b": 9.424, "c": 4.189, "beta": 118.75}, "sites": [["U", "4g", 0, 0.2912, 0], ["Cl", "2a", 0, 0, 0], ["F", "4i", 0.3355, 0, 0.8045], ["F", "8j", 0.1671, 0.2828, 0.6715]], "relaxed_in": "r²SCAN+U (U = 1 eV on uranium)", "starting_structure": "a calculated one from the Alexandria database"}, "values": {"filled_shells": {"U 6d": {"electrons_per_atom": 1.0, "centre_eV": -6.73, "lower_mark_eV": -7.9, "upper_mark_eV": -4.5}, "U 5f": {"electrons_per_atom": 2.9, "centre_eV": -1.0, "lower_mark_eV": -5.1, "upper_mark_eV": -0.1}, "Cl 3p": {"electrons_per_atom": 5.3, "centre_eV": -3.76, "lower_mark_eV": -5.3, "upper_mark_eV": -3.3}, "F 2p": {"electrons_per_atom": 5.5, "centre_eV": -6.13, "lower_mark_eV": -7.5, "upper_mark_eV": -5.1}}, "shares_within_0.3_eV_of_the_valence_band_top_percent": {"U 5f": 96, "F 2p": 2, "the rest": 2}, "shares_within_0.3_eV_of_the_conduction_band_bottom_percent": {"U 5f": 90, "Cl 3p": 4, "F 2p": 4, "U 6d": 1, "the rest": 1}, "shares_of_the_highest_filled_state_percent": {"U 5f": 92, "F 2p": 4, "U 6d": 1, "the rest": 2}, "shares_of_the_lowest_empty_state_percent": {"U 5f": 94, "Cl 3p": 4, "U 6d": 2, "the rest": 1}, "other_spins_edge_below_the_valence_band_top_eV": 3.17, "other_spins_edge_above_the_conduction_band_bottom_eV": 2.19, "top_and_bottom_have_opposite_spins": false}, "ground_state": {"method": "r²SCAN+U", "program": "dft", "energy_above_hull_meV_per_atom": 28, "magnetic_order": "ferromagnetic", "kind_of_order_is_decided_in_this_method": false}, "notes_on_the_results": {"notes": ["The remaining notes are on the crystal's structure and ground state.", "The crystal's relaxation began in space group Immm with 9 atoms in the primitive cell, and didn't keep that symmetry.", "The magnetic order is undecided, since the lowest states are too close to rank with confidence.", "The electrons with a U may settle in several states, and this is the lowest that a search found in this cell. An order of f orbitals can distort a crystal far more here than it really does."]}, "run_times": {"this_property": ["r²SCAN+U single point with density of states (9 atoms, 360 k-points, 1,500-point k-mesh for the density of states, spin-polarised): 98 s on 16 vCPUs (Intel Xeon)."]}}